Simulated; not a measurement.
{"formula": "KBe4P3", "space_group": "P4/mmm", "property": "band gap", "method": {"name": "HSE06, without phonons or spin–orbit coupling, but for the values that name the coupling", "program": "dft", "known_error": "In our tests on 150 semiconductors to which it gave 1 to 4 eV, HSE06 missed the measured gap by 0.3 eV on average, and was up to about 1 eV too narrow in ionic ones."}, "structure": {"cell": {"a": 3.633, "c": 9.52}, "sites": [["K", "1a", 0, 0, 0], ["Be", "4i", 0, 0.5, 0.3522], ["P", "1b", 0, 0, 0.5], ["P", "2h", 0.5, 0.5, 0.2306]], "relaxed_in": "r²SCAN", "starting_structure": "a calculated one, made by putting other elements into a structure from the Materials Project or the Crystallography Open Database and relaxing it with the learned potential PET-OMat"}, "values": {"band_gap_eV": 1.32, "gap_type": "indirect", "valence_top_at": "Γ", "conduction_bottom_at": "M", "least_direct_gap_eV": 1.65, "least_direct_gap_at": "Γ", "band_gap_with_spin_orbit_eV": 1.3}, "ground_state": {"method": "r²SCAN", "program": "dft", "energy_above_hull_meV_per_atom": 0, "band_gap_eV": 1.05, "magnetic_order": "none"}, "notes_on_the_results": {"notes": ["The gap with spin–orbit coupling is HSE06's, less the 0.02 eV that the coupling takes from the gap in r²SCAN on this structure."]}, "run_times": {"this_property": ["HSE06 single point (8 atoms, 128 k-points): 9 s on 16 vCPUs (AMD EPYC).", "r²SCAN+SOC single point with band energies (8 atoms, 100 k-points, with a search for the band edges over many further k-points): 6 s on 16 vCPUs (AMD EPYC).", "Together these used 4.0 vCPU-minutes.", "Of these, the runs added for a study of the band edges with spin–orbit coupling (methods run: r²SCAN+SOC) used 96 vCPU-seconds.", "A calculation may also rest on runs that weren't added for it."]}}